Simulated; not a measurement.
{"property": "hyperfine couplings of a paramagnetic defect, as ESR and ENDOR would see them", "host": "β-Ga₂O₃", "formula": "Ga2O3", "defect": "Al on a site of Ga next to Ca on a site of Ga", "symbol": "Al_Ga–Ca_Ga", "charge": 0, "spin_S": "1/2", "lies_on": "site 2 of Ga's 2 kinds (6 O at a mean 2.00 Å in the crystal) and site 2 of Ga's 2 kinds (6 O at a mean 2.00 Å in the crystal)", "method": "Every coupling is calculated by DFT, and not measured, in the plane-wave PAW program VASP 6.6.1 (a patched build), with the tensors as in Szász, Hornos, Marsman and Gali (Phys. Rev. B 88, 075202). Each is under its method's name: the screened hybrid HSE06; DD-PBE0, an unscreened hybrid with a share of 1/ε∞ = 0.265 of exact exchange (with ε∞ from r²SCAN in our DFT code); the meta-GGA r²SCAN; or the GGA PBEsol. With less exact exchange a trapped carrier tends to spread further. The cell has 170 sites, on r²SCAN's lattice from our DFT code, with the Γ point alone, a cutoff of 405 eV and the PAW files Al_GW, Ca_sv_GW, Ga_d_GW and O. The starting structure and the spin came from an earlier search over sites, shapes and spins, in r²SCAN and HSE06 in our DFT code. HSE06 relaxed it at that spin, aiming at forces under 0.05 eV/Å. Each method was then made self-consistent at that one structure and spin, from HSE06's orbitals. The contact term includes VASP's perturbative term for the core's polarisation at O, which VASP finds with a GGA's potential in every method. It leaves out the frozen core's polarisation at Al, Ca and Ga. The calculation is scalar-relativistic, with no spin–orbit coupling, and so has no g shift and no orbital term. It has no vibrations either. Nuclear spins, moments and abundances are from EasySpin's table, after Stone (IAEA INDC(NDS)-0658 and 0650).", "lab_check": "For nuclei other than transition-metal guests' own, the method passed its check against 73 measured couplings of 45 centres: HSE06's median error in a coupling's size was 7%, with 65 within 30%. DD-PBE0's was 7%, r²SCAN's 10% and PBEsol's 19%. HSE06's median error in 16 measured quadrupole couplings' sizes was 8%, and 58 of 71 centres had the point group of their source's model. Signs weren't checked, and many of the measured values were read from abstracts or from others' tables. Another 8 measured centres have no finished calculation.", "known_error": "In tests in HSE06 on a few centres, the largest coupling of the atom with the most spin changed by up to 7% in a cell twice as large (5 centres, in SiC, AlN, Si₃N₄ and HfO₂), by up to 3% with a higher cutoff and finer grids (9 centres), and by under 1% when relaxed further (10). In the first two of those tests, weaker couplings changed by up to 11% and 6%. All of those were at the Γ point. For five more centres in smaller cells of InGaZnO₄, In₂O₃ and ZnO, three of them at a mean-value point, the higher cutoff and finer grids changed none by over 4%. In narrower gaps the spin reaches further, and the errors are larger: for Se⁺ in Si, in PBEsol, 512 sites on a mesh changed the nearest Si's coupling by about 20%, and a weaker one by over a factor of two. Each PAW file was tested on a few small radicals or free ions, against all-electron X2C in PySCF in the same functional, with the coupling's operator by our own code. Each isotope below has VASP's error in a for the worst test with s-like spin, and for the worst with pure p or d spin, whose a comes from polarisation alone, where there was such a test. Those errors are percentages of the all-electron HSE06 value, and a positive one lies on the side away from zero. With p or d spin, much of r²SCAN's and PBEsol's difference from HSE06 in a is this error in the core's treatment, so b and the atoms' spins compare the functionals more fairly. The field gradients weren't tested in that way. Quadrupole couplings of B, Zn, Ga, Ge and In may be somewhat off. Searching 61 defects again, with three times the random moves, found a lower state at 7 of their 183 stable charges (4%).", "definitions": "Couplings are for H = S·A·I, with the state's whole spin S, and include the sign of the isotope's magnetic moment. The isotropic part a is the contact term. The axial part b is half of the dipolar principal value of largest size, so an axial tensor has a + 2b along its axis and a − b across it. At g = 2, 28.0 MHz splits a line by 1 mT. Vzz is the electric field gradient's principal value of largest size, and η is |Vxx − Vyy|/|Vzz|. In the methods other than HSE06, b and Vzz are from the principal values whose axes lie nearest to HSE06's. An atom's spin is the net spin, in electrons, of all the space that is nearer to it than to any other atom, so a vacancy's is shared among its neighbours. The parts by angular momentum are those within its PAW sphere, which misses much of a diffuse orbital and can take in some of a neighbour's. Places are in Å from the defect's middle. They and the axes are in the Cartesian frame of the primitive cell below. A small v is a vacancy.", "notes": ["The quadrupole coupling of Al may be somewhat too small, through its PAW file."], "structure_in_HSE06": {"in_words": "One Ca lies on a 6-fold site of Ga, with 6 O at 2.14 to 2.32 Å. One Al lies on a 6-fold site of Ga, with 6 O at 1.88 to 1.96 Å. Those two atoms are 3.22 Å apart.", "atoms_as_element_x_y_z_spin": ["Ca -0.01 1.61 -0.10 0.00", "Al 0.01 -1.61 0.10 -0.01", "O 0.31 -3.00 -1.13 0.00", "O -0.15 -2.99 1.38 0.00", "O -1.82 -1.43 -0.38 0.07", "O 1.87 -1.49 0.58 0.02", "O -0.12 -0.17 1.39 0.00", "O 0.32 -0.32 -1.35 0.83", "O -2.12 1.58 -0.45 0.01", "O 0.49 3.35 -1.31 0.00", "O 2.07 1.56 0.74 0.00", "O -0.12 3.27 1.44 0.00"]}, "spin_on_all_atoms_by_element": {"HSE06": {"Al": -0.01, "Ca": 0.0, "Ga": -0.01, "O": 1.02}, "DD-PBE0": {"Al": -0.01, "Ca": 0.0, "Ga": -0.01, "O": 1.02}, "r²SCAN": {"Al": -0.01, "Ca": 0.0, "Ga": -0.01, "O": 1.02}, "PBEsol": {"Al": 0.0, "Ca": 0.0, "Ga": -0.01, "O": 1.02}}, "isotopes": {"²⁷Al": {"I": "5/2", "γ/2π_MHz/T": 11.103, "Q_barn": 0.1466, "natural_abundance_percent": 100.0, "tests_on_radicals": {"with s-like spin": {"all_electron_a_in_HSE06_MHz": 640, "VASP's_error_percent": {"HSE06": -1, "r²SCAN": -5, "PBEsol": 0}}, "with pure p spin": {"all_electron_a_in_HSE06_MHz": -118, "VASP's_error_percent": {"HSE06": 4, "r²SCAN": 11, "PBEsol": -4}}, "VASP's_error_in_b_in_HSE06_percent": 0}}, "⁴³Ca": {"I": "7/2", "γ/2π_MHz/T": -2.869, "Q_barn": -0.0408, "natural_abundance_percent": 0.135, "tests_on_radicals": {"with s-like spin": {"all_electron_a_in_HSE06_MHz": -299, "VASP's_error_percent": {"HSE06": 2, "r²SCAN": 3, "PBEsol": 3}}, "VASP's_error_in_b_in_HSE06_percent": -3}}, "¹⁷O": {"I": "5/2", "γ/2π_MHz/T": -5.774, "Q_barn": -0.0256, "natural_abundance_percent": 0.038, "tests_on_radicals": {"with s-like spin": {"all_electron_a_in_HSE06_MHz": -275, "VASP's_error_percent": {"HSE06": 3, "r²SCAN": 15, "PBEsol": 6}}, "with pure p spin": {"all_electron_a_in_HSE06_MHz": -58.8, "VASP's_error_percent": {"HSE06": 5, "r²SCAN": 69, "PBEsol": 19}}, "VASP's_error_in_b_in_HSE06_percent": 2}}, "⁶⁹Ga": {"I": "3/2", "γ/2π_MHz/T": 10.248, "Q_barn": 0.171, "natural_abundance_percent": 60.108, "tests_on_radicals": {"with s-like spin": {"all_electron_a_in_HSE06_MHz": 1783, "VASP's_error_percent": {"HSE06": -1, "r²SCAN": -3, "PBEsol": 0}}, "with pure p spin": {"all_electron_a_in_HSE06_MHz": -310, "VASP's_error_percent": {"HSE06": 22, "r²SCAN": 31, "PBEsol": 5}}, "VASP's_error_in_b_in_HSE06_percent": -2}}}, "about_the_shells": "No symmetry was imposed on the runs. The approximate point group has those of the crystal's operations that keep the nearby atoms within 0.07 Å (0.2 Å in a flexible network, if its bonds match), and the main spins and their couplings within 15%, in HSE06 or on a mesh if one was run. Spins and tensors are averaged over it, since the supercell and its k-point often have less symmetry than the defect. Where they split like nuclei by more than that, the group found is too low. A shell is the nuclei of one element that lie about as far from the defect's middle and whose principal values match within about 5% of the largest, by symmetry or by chance. Its values are their mean, and its place, neighbours and axis are those of one of them. Only the defect's own atoms, those with the most spin and the most strongly coupled are given, and none that lies nearly as close to the defect's image in the next cell. The values are for one frozen structure, whose spin can be gathered on fewer atoms than ESR finds. A real centre that hops or tunnels between like distortions shows their average, and one on another of the host's sites may differ.", "approximate_point_group": "C1", "shells": [{"nucleus": "²⁷Al", "count": 1, "role": "the defect's own", "place_Å": "0.01 -1.61 0.10", "from_the_nearest_atom_with_the_most_spin_Å": 1.96, "neighbours": "6 O at 1.88 to 1.96 Å", "spin_on_each_atom": {"HSE06": -0.007, "DD-PBE0": -0.007, "r²SCAN": -0.007, "PBEsol": -0.004}, "spin_in_its_sphere_in_HSE06": {"s": -0.002, "p": -0.004, "d": -0.002}, "isotropic_a_MHz": {"HSE06": -16.6, "DD-PBE0": -16.6, "r²SCAN": -15.5, "PBEsol": -12.4}, "axial_b_MHz": {"HSE06": 1.2, "DD-PBE0": 1.23, "r²SCAN": 0.87, "PBEsol": 0.66}, "principal_values_in_HSE06_MHz": [-17.9, -17.7, -14.2], "axis_of_b_in_HSE06": "-0.26 -0.65 0.72", "quadrupole_coupling_eQVzz/h_MHz": {"HSE06": 3.12, "DD-PBE0": 3.18, "r²SCAN": 2.48, "PBEsol": 2.16}, "η_in_HSE06": 0.77}, {"nucleus": "⁴³Ca", "count": 1, "role": "the defect's own", "place_Å": "-0.01 1.61 -0.10", "from_the_nearest_atom_with_the_most_spin_Å": 2.32, "neighbours": "6 O at 2.14 to 2.32 Å", "spin_on_each_atom": {"HSE06": -0.002, "DD-PBE0": -0.002, "r²SCAN": -0.004, "PBEsol": -0.003}, "spin_in_its_sphere_in_HSE06": {"s": -0.001, "d": -0.002}, "isotropic_a_MHz": {"HSE06": 2.74, "DD-PBE0": 2.75, "r²SCAN": 2.97, "PBEsol": 2.28}, "axial_b_MHz": {"HSE06": -0.17, "DD-PBE0": -0.17, "r²SCAN": -0.1, "PBEsol": -0.07}, "principal_values_in_HSE06_MHz": [2.94, 2.89, 2.4], "axis_of_b_in_HSE06": "0.19 0.90 0.39", "quadrupole_coupling_eQVzz/h_MHz": {"HSE06": -4.33, "DD-PBE0": -4.36, "r²SCAN": -4.13, "PBEsol": -3.75}, "η_in_HSE06": 0.36}, {"nucleus": "¹⁷O", "count": 1, "role": "the one with the most spin in HSE06", "place_Å": "0.32 -0.32 -1.35", "neighbours": "1 Ga at 1.92 Å, 1 Al at 1.96 Å and 1 Ca at 2.32 Å", "spin_on_each_atom": {"HSE06": 0.835, "DD-PBE0": 0.848, "r²SCAN": 0.693, "PBEsol": 0.511}, "spin_in_its_sphere_in_HSE06": {"s": 0.013, "p": 0.667}, "isotropic_a_MHz": {"HSE06": -51.6, "DD-PBE0": -52.8, "r²SCAN": -86.6, "PBEsol": -21.7}, "core's_part_of_a_in_HSE06_MHz": 105, "axial_b_MHz": {"HSE06": -125, "DD-PBE0": -127, "r²SCAN": -105, "PBEsol": -75.3}, "principal_values_in_HSE06_MHz": [-301, 74.3, 71.8], "axis_of_b_in_HSE06": "1.00 0.01 -0.04", "quadrupole_coupling_eQVzz/h_MHz": {"HSE06": -14.0, "DD-PBE0": -14.2, "r²SCAN": -11.1, "PBEsol": -6.95}, "η_in_HSE06": 0.57}, {"nucleus": "⁶⁹Ga", "count": 1, "place_Å": "-0.16 0.02 -3.18", "from_the_nearest_atom_with_the_most_spin_Å": 1.92, "neighbours": "4 O at 1.81 to 1.92 Å", "spin_on_each_atom": {"HSE06": -0.005, "DD-PBE0": -0.005, "r²SCAN": -0.006, "PBEsol": -0.003}, "spin_in_its_sphere_in_HSE06": {"s": -0.004, "p": -0.009, "d": 0.005}, "isotropic_a_MHz": {"HSE06": -70.0, "DD-PBE0": -69.6, "r²SCAN": -69.8, "PBEsol": -51.9}, "axial_b_MHz": {"HSE06": 1.91, "DD-PBE0": 1.96, "r²SCAN": 1.57, "PBEsol": 1.56}, "principal_values_in_HSE06_MHz": [-73.2, -70.5, -66.1], "axis_of_b_in_HSE06": "-0.49 0.01 0.87", "quadrupole_coupling_eQVzz/h_MHz": {"HSE06": 39.7, "DD-PBE0": 40.2, "r²SCAN": 35.1, "PBEsol": 31.0}, "η_in_HSE06": 0.26}, {"nucleus": "¹⁷O", "count": 1, "place_Å": "-1.82 -1.43 -0.38", "from_the_nearest_atom_with_the_most_spin_Å": 2.6, "neighbours": "2 Ga at 1.87 to 1.88 Å and 1 Al at 1.90 Å", "spin_on_each_atom": {"HSE06": 0.073, "DD-PBE0": 0.069, "r²SCAN": 0.101, "PBEsol": 0.11}, "spin_in_its_sphere_in_HSE06": {"s": 0.003, "p": 0.066}, "isotropic_a_MHz": {"HSE06": -15.7, "DD-PBE0": -16.0, "r²SCAN": -19.2, "PBEsol": -10.8}, "core's_part_of_a_in_HSE06_MHz": 10.8, "axial_b_MHz": {"HSE06": -13.0, "DD-PBE0": -12.3, "r²SCAN": -17.2, "PBEsol": -17.4}, "principal_values_in_HSE06_MHz": [-41.7, -2.79, -2.45], "axis_of_b_in_HSE06": "-0.64 -0.38 0.66", "quadrupole_coupling_eQVzz/h_MHz": {"HSE06": 5.81, "DD-PBE0": 5.86, "r²SCAN": 5.11, "PBEsol": 4.8}, "η_in_HSE06": 0.09}, {"nucleus": "¹⁷O", "count": 1, "place_Å": "2.76 -1.44 -2.42", "from_the_nearest_atom_with_the_most_spin_Å": 2.89, "neighbours": "3 Ga at 1.84 to 1.96 Å", "spin_on_each_atom": {"HSE06": 0.037, "DD-PBE0": 0.034, "r²SCAN": 0.064, "PBEsol": 0.075}, "spin_in_its_sphere_in_HSE06": {"s": 0.001, "p": 0.034}, "isotropic_a_MHz": {"HSE06": -7.5, "DD-PBE0": -7.47, "r²SCAN": -11.5, "PBEsol": -6.9}, "core's_part_of_a_in_HSE06_MHz": 5.62, "axial_b_MHz": {"HSE06": -6.91, "DD-PBE0": -6.44, "r²SCAN": -10.9, "PBEsol": -11.8}, "principal_values_in_HSE06_MHz": [-21.3, -0.67, -0.49], "axis_of_b_in_HSE06": "0.91 -0.31 -0.28", "quadrupole_coupling_eQVzz/h_MHz": {"HSE06": 4.54, "DD-PBE0": 4.58, "r²SCAN": 3.91, "PBEsol": 3.81}, "η_in_HSE06": 0.44}, {"nucleus": "⁶⁹Ga", "count": 1, "place_Å": "-2.84 -2.97 -0.66", "from_the_nearest_atom_with_the_most_spin_Å": 4.19, "neighbours": "4 O at 1.83 to 1.87 Å", "spin_on_each_atom": {"HSE06": 0.001, "DD-PBE0": 0.001, "r²SCAN": 0.001, "PBEsol": 0.001}, "spin_in_its_sphere_in_HSE06": {"p": 0.001, "d": 0.001}, "isotropic_a_MHz": {"HSE06": -7.6, "DD-PBE0": -6.6, "r²SCAN": -13.4, "PBEsol": -9.12}, "axial_b_MHz": {"HSE06": 1.73, "DD-PBE0": 1.69, "r²SCAN": 1.68, "PBEsol": 1.4}, "principal_values_in_HSE06_MHz": [-9.61, -9.05, -4.14], "axis_of_b_in_HSE06": "0.52 0.81 0.26", "quadrupole_coupling_eQVzz/h_MHz": {"HSE06": 14.9, "DD-PBE0": 14.9, "r²SCAN": 14.7, "PBEsol": 14.7}, "η_in_HSE06": 0.88}, {"nucleus": "⁶⁹Ga", "count": 1, "place_Å": "-2.97 0.03 -0.68", "from_the_nearest_atom_with_the_most_spin_Å": 3.37, "neighbours": "4 O at 1.79 to 1.88 Å", "spin_on_each_atom": {"HSE06": -0.002, "DD-PBE0": -0.002, "r²SCAN": -0.002, "PBEsol": -0.002}, "spin_in_its_sphere_in_HSE06": {"p": -0.001}, "isotropic_a_MHz": {"HSE06": -6.94, "DD-PBE0": -6.49, "r²SCAN": -13.5, "PBEsol": -16.7}, "axial_b_MHz": {"HSE06": 0.48, "DD-PBE0": 0.48, "r²SCAN": 0.57, "PBEsol": 0.61}, "principal_values_in_HSE06_MHz": [-7.64, -7.21, -5.99], "axis_of_b_in_HSE06": "0.97 0.15 -0.20", "quadrupole_coupling_eQVzz/h_MHz": {"HSE06": 23.4, "DD-PBE0": 23.4, "r²SCAN": 23.0, "PBEsol": 23.0}, "η_in_HSE06": 0.33}], "agreement_between_methods": {"about": "Each is against HSE06. The overlap is 1 − Σ|s − s′|/Σ(|s| + |s′|) over all atoms, and is 1 where their spins are the same. The counts and the mean are over the shells above that have a principal value of 5 MHz or more in HSE06, and the mean is of the changes' sizes, in the principal value whose axis lies nearest to that of HSE06's largest. DD-PBE0 has nearly HSE06's share of exact exchange in this host, so their agreement is little test.", "DD-PBE0": {"overlap_of_the_atoms'_spins": 0.99, "shells_with_the_same_sign_of_a": "7 of 7", "same_strongest_shell": true, "mean_change_in_the_largest_principal_value_percent": 4}, "r²SCAN": {"overlap_of_the_atoms'_spins": 0.86, "shells_with_the_same_sign_of_a": "7 of 7", "same_strongest_shell": true, "mean_change_in_the_largest_principal_value_percent": 35}, "PBEsol": {"overlap_of_the_atoms'_spins": 0.68, "shells_with_the_same_sign_of_a": "7 of 7", "same_strongest_shell": true, "mean_change_in_the_largest_principal_value_percent": 43}}, "host_crystal": {"space_group": "C2/m", "primitive_cell_Å": ["0.0000 3.0398 0.0000", "-1.3888 0.0000 5.6410", "6.1283 -1.5199 0.0022"], "supercell_matrix": [[-2, -2, -1], [-4, 1, 0], [1, -1, -2]], "nearest_image_Å": 12.6}, "run_times": ["a rough start in PBEsol or PBEsol+U, an HSE06 relaxation, and the couplings in HSE06 and then in the three other methods, in VASP (170 atoms): 9,247 s on 32 vCPUs (AMD EPYC)."]}